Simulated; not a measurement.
{"formula": "SrRuN3", "space_group": "P2/m", "property": "electric field gradients and quadrupole couplings", "method": {"name": "r²SCAN", "program": "dft", "known_error": "In our tests on 74 crystals, 83 quadrupole couplings of various elements lay typically 10% from the measured ones, and within 25% four times in five, though small ones can be far off."}, "notes": ["The gradients are for atoms at rest. Vzz is the tensor's principal value of largest size. A coupling is the size of eQVzz/h, for the isotope's tabulated quadrupole moment Q (Stone, IAEA, INDC(NDS)-0833, 2021). A site's number counts its element's sites in the structure's order."], "caution": "Some of these results are doubtful; see the notes after them.", "values": {"sites": {"Sr": {"Vzz_1e21_V_per_m2": 4.13, "asymmetry": 0.59, "isotope": "87Sr", "quadrupole_coupling_size_MHz": 30.5, "highest_NQR_line_MHz": 4.93}, "Ru": {"Vzz_1e21_V_per_m2": -10.5, "asymmetry": 0.67, "isotope": "101Ru", "quadrupole_coupling_size_MHz": 116, "highest_NQR_line_MHz": 32.5}, "N1": {"Vzz_1e21_V_per_m2": 5.62, "asymmetry": 0.87, "Vzz_axis": "along b", "isotope": "14N", "quadrupole_coupling_size_MHz": 2.78, "highest_NQR_line_MHz": 2.69}, "N2": {"Vzz_1e21_V_per_m2": -3.83, "asymmetry": 0.05, "Vzz_axis": "at 76° to its shortest bond (to Ru)", "isotope": "14N", "quadrupole_coupling_size_MHz": 1.89, "highest_NQR_line_MHz": 1.44}, "N3": {"Vzz_1e21_V_per_m2": 3.16, "asymmetry": 0.51, "Vzz_axis": "along b", "isotope": "14N", "quadrupole_coupling_size_MHz": 1.56, "highest_NQR_line_MHz": 1.37}, "N4": {"Vzz_1e21_V_per_m2": -1.94, "asymmetry": 0.42, "Vzz_axis": "at 58° to its shortest bond (to N)", "isotope": "14N", "quadrupole_coupling_size_MHz": 0.957, "highest_NQR_line_MHz": 0.818}}}, "structure": {"cell": {"a": 5.62, "b": 3.772, "c": 7.297, "beta": 109.15}, "sites": [["Sr", "2m", 0.1726, 0, 0.8025], ["Ru", "2n", 0.3186, 0.5, 0.1841], ["N", "1b", 0, 0.5, 0], ["N", "1e", 0.5, 0.5, 0], ["N", "2n", 0.2495, 0.5, 0.4156], ["N", "2n", 0.3002, 0.5, 0.5891]], "relaxed_in": "r²SCAN", "starting_structure": "a calculated one from the Alexandria database"}, "ground_state": {"method": "r²SCAN", "program": "dft", "energy_above_hull_meV_per_atom": 60, "magnetic_order": "none"}, "notes_on_the_results": {"notes": ["By Löwdin's projections, N1's p orbital along the axis of Vzz holds 1.22 electrons, and the two across it 1.39 each on average; N2's p orbital along the axis of Vzz holds 1.49 electrons, and the two across it 1.34 each on average; N3's p orbital along the axis of Vzz holds 1.20 electrons, and the two across it 1.25 each on average. These counts move charge from anions to cations, so they compare only between sites with like neighbours, and to about 0.03 electron. In our tests an imbalance of under 0.2 electron followed the gradient poorly.", "At Sr and Ru, a coarser mesh of k-points may change the gradient by up to a quarter, or by 0.04 × 10²¹ V/m² where it is small.", "Where the asymmetry is near 1, Vzz's sign and axis say little."]}, "run_times": {"this_property": ["r²SCAN single point with electric field gradients, 2 runs (10 atoms): 13 s (1,296 k-points) and 21 s (2,640 k-points) on 16 vCPUs (AMD EPYC).", "r²SCAN single point (10 atoms, 616 k-points): 11 s on 16 vCPUs (AMD EPYC).", "Together these used 12 vCPU-minutes."]}}